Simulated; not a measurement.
{"formula": "CoIr", "space_group": "I4_1/amd", "property": "orbital make-up of the electronic states", "method": {"name": "r²SCAN, with Löwdin's projections of the states", "program": "our DFT code", "known_error": "In our tests on 61 crystals, our DFT code and VASP agreed within 0.05 eV on a centre and 1 point on a share nine times in ten, but another choice of orbitals often changes a share by 10 to 60% of itself, and typically moves a centre by 0.1 eV, or by 0.3 for an early metal's d and 0.7 for a metal's p."}, "notes": ["Our DFT code projects the states on free atoms' orbitals, made orthogonal by Löwdin's method, and our own script averages over energy, so counts and shares are approximate.", "A shell's centre is the mean energy of the middle 80% of its filled states, over all its element's atoms, and its marks are the means around their 10% and 90% points. Its count includes its share of the bonds, so a formally empty shell has one too.", "Energies are from the Fermi level, and states are counted down to −12 eV. A shell may have gaps between its marks, so its centre is a mean and needn't be a level. Weight in a distant band can pull a mark far out, and the centre too.", "Densities of states are of both spins, and are converged to about 5%, except beside narrow peaks and in dips. Those at the Fermi level are averaged over about 0.1 eV, so beside a steep edge they take in its tail.", "The rest of the states lies in shells that aren't named, such as most elements' outer s, or in no orbital, as between the atoms. Most metals' empty p shells aren't projected on, so their neighbours' counts and shares take in part of that weight.", "These states are calculated without spin–orbit coupling, which would split Ir 5d.", "The remaining notes are on the crystal's structure and ground state.", "r²SCAN puts the magnetic metals Cr, Fe and Co too low in energy beside many of their compounds, so one that has been made can seem unstable, most of all where that element is among its competing phases.", "A non-collinear magnetic order, of which none was calculated, may be lower.", "r²SCAN can give a metal moments that are too large, or that the real one lacks, and can choose the wrong order."], "caution": "The crystal's structure or ground state is in some doubt; see the notes after the results.", "structure": {"origin_choice": 2, "cell": {"a": 3.7, "c": 7.379}, "sites": [["Co", "4a", 0, 0.75, 0.125], ["Ir", "4b", 0, 0.25, 0.375]], "relaxed_in": "r²SCAN", "starting_structure": "a calculated one from the Alexandria database"}, "values": {"filled_shells": {"Co 3d": {"electrons_per_atom": 7.7, "centre_eV": -2.64, "lower_mark_eV": -5.2, "upper_mark_eV": -0.6}, "Ir 5d": {"electrons_per_atom": 7.9, "centre_eV": -3.83, "lower_mark_eV": -6.3, "upper_mark_eV": -0.9}}, "states_at_the_fermi_level_per_eV_per_atom": 0.95, "mean_states_per_eV_per_atom_in_ranges_from_the_fermi_level": {"−1.5 to 0 eV": 1.23, "−0.3 to 0 eV": 1.03, "0 to 0.3 eV": 1.17, "0 to 1.5 eV": 1.07}, "shares_at_the_fermi_level_percent": {"Co 3d": 56, "Ir 5d": 39, "the rest": 5}, "states_at_the_fermi_level_per_eV_per_atom_of_its_element": {"Co 3d": 1.05, "Ir 5d": 0.74}}, "ground_state": {"method": "r²SCAN", "program": "our DFT code", "energy_above_hull_meV_per_atom": 60, "magnetic_order": "ferromagnetic"}, "notes_on_the_results": {"notes": ["Within 1.5 eV of the Fermi level the density of states, per eV and atom and averaged over about 0.1 eV, is highest (1.63) at −1.45 eV. Within 1.5 eV of the Fermi level it is lowest (0.87) at the upper end of that range.", "The remaining notes are on the crystal's structure and ground state.", "Another structure of this formula, one from the Materials Project in space group P-6m2, lies 49 meV per atom below the crystal."]}, "run_times": {"this_property": ["Our DFT code, r²SCAN single point with density of states (4 atoms, 11×11×11 k-mesh, 20×20×20 k-mesh for the density of states, spin-polarised): 21 s on 16 vCPUs (AMD EPYC)."]}}